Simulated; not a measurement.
{"formula": "BaSnF4", "space_group": "P4/nmm", "property": "point defect", "of": {"defect": "Sn vacancy"}, "method": {"name": "r²SCAN+rVV10 supercell at one k-point, searched from several starting structures in PBEsol, corrected for its size, and set against HSE06's band edges", "program": "VASP 6.6.1, with our DFT code for the band edges and the permittivity, and pydefect 0.10.1 for the correction", "known_error": "This sort of defect wasn't checked systematically, but donors' levels deeper than 0.1 eV were 0.4 eV from measured ones on average, and anion vacancies' 0.6 eV; formation energies were 0.5 eV off for Schottky and Frenkel pairs, nearly all in halides, and a like calculation of neutral oxygen vacancies was 0.8 eV off."}, "notes": ["Charges from +2 to −2 were calculated, in a supercell of 60 atoms whose images lie 9.6 Å apart. There, at one mean-value k-point, away from Γ, VASP relaxed eleven defect structures with PBEsol, and then, with r²SCAN+rVV10, the best at each charge that the defect held. A relaxation stops, often at its first step in the second functional, once it is predicted to gain under 4 meV more in the first or 8 meV in the second, and that gain is counted. One that runs out of steps may have up to 50 meV left. The size correction (after Kumagai and Oba) uses a static permittivity of 8 to 34 by axis.", "The remaining notes are on the crystal's structure and ground state.", "The gap of a halide in r²SCAN+rVV10 is typically 25 to 35% too narrow, by our tests."], "caution": "Some of these results are doubtful; see the notes after them.", "values": {"stable_charges": null, "transition_levels": null, "formation_energy_with_fermi_level_at_valence_band_top_eV": null, "formation_energy_with_fermi_level_in_mid_gap_eV": null}, "structure": {"origin_choice": 2, "cell": {"a": 4.307, "c": 10.822}, "sites": [["Ba", "2c", 0.25, 0.25, 0.1367], ["Sn", "2c", 0.25, 0.25, 0.6199], ["F", "2a", 0.75, 0.25, 0], ["F", "2c", 0.25, 0.25, 0.8116], ["F", "4f", 0.75, 0.25, 0.3186]], "relaxed_in": "r²SCAN+rVV10", "starting_structure": "a calculated one from the Materials Project"}, "ground_state": {"method": "r²SCAN+rVV10", "program": "our DFT code", "energy_above_hull_meV_per_atom": 0, "magnetic_order": "none"}, "notes_on_the_results": {"notes": ["The band edges are HSE06's, by our DFT code, 4.4 eV apart. Aligned by the mean electrostatic potential, HSE06's valence-band top lies 0.43 eV below r²SCAN+rVV10's, and its conduction-band bottom 0.19 eV above r²SCAN+rVV10's, whose gap is 3.78 eV with the supercell's settings. These values leave out spin–orbit coupling, which narrows the ground state's gap by 0.02 eV. Unless it is said below, a deep level stays put while those edges move, so its depth changes by that edge's shift.", "The defect's levels aren't settled, since at a charge of 0 and −1 the whole cell rearranged. Started from the same rearrangement, the perfect supercell gains nothing that matters in PBEsol, so the rearrangement is the defect's own, and reaches too far for this cell.", "The study goes on without counting those runs of the defect, so none of the numbers below is settled. That leaves no calculated state at a charge of 0, though one there may be stable. It may lie far lower, so any formation energy below may be far too high, and any charge beyond those that were calculated is a guess. As the Fermi level rises through the gap, the defect's charge goes from 0 to −1, then −2. (0/−1) isn't settled: at a charge of 0, a state that holds its hole may be missing. (−1/−2) lies 1.62 eV above the valence-band top and 2.78 eV below the conduction-band bottom: its hole traps itself on a single Sn (one with 5 F neighbours). That comes from the closed shell's own orbital, counted from the band edge, which avoids the self-interaction that spreads such a carrier. This level moves with that edge, so HSE06's shift is no part of its depth. It isn't known whether the defect can turn positive.", "At a charge of −2, its 5 nearest F (at first 2.07 to 2.25 Å away) move by 0.1 to 0.7 Å outwards. At a charge of −1 the defect has the trapped hole. 51% of its orbital is on one Sn, with 33% in all on four F nearby. The Sn's 5 bonds to F, of 2.09 to 2.34 Å, shorten by between 0.06 and 0.25 Å. The Sn moves 0.25 Å relative to those neighbours.", "Formation energy, not settled: 1.35 eV with the Fermi level in mid-gap (4.06 eV or less at the valence-band top and −3.05 eV at the conduction-band bottom), under the conditions of growth that favour the defect most, with a chemical potential, counted from the element at 0 K, of −0.60 eV for Sn, in equilibrium with solid BaF₂ from the Materials Project and solid BaSnF₆ from the Materials Project. Under the conditions that favour it least, it costs 0.60 eV more. Where the energy is below zero, the defect would form until it had moved the Fermi level.", "At a charge of −1 the defect can capture an electron from the conduction-band bottom, which frees 2.78 eV. Its luminescence isn't settled, since its levels aren't, so these numbers are only for information. The atoms then move, by 4.9 amu^½ Å in mass-weighted distance, and give 1.51 eV to phonons, so the emission peaks at 1.27 eV. Of that relaxation, 0.52 eV is the correction for the cell's size, mostly for the ions' polarisation beyond it. The motion and its forces are only those within the cell. By the forces that set off that motion, the phonons' mean energy is 45 meV, and so the Huang–Rhys factor is 34. That makes the band 0.61 eV wide at half its height in the cold, and 0.73 eV at 300 K. The two states' parabolas cross 0.27 eV up, which is the classical barrier to capture without light. Any error in HSE06's gap passes into these energies.", "At a charge of +2, 0 and −1 at least one starting structure didn't settle, or rearranged the whole cell, and is left out. At a charge of 0 or above, the vacancy's holes can bond the anions around it in many ways. So further starting structures brought those anions together, or moved one towards the empty site. The most promising new structures, if any, were also relaxed in r²SCAN+rVV10, and count where it finds them clearly lower. A still lower one isn't ruled out.", "These further numbers aren't settled. States at a charge of 0 and −1 aren't counted, since the whole cell rearranged. If they are counted, then by r²SCAN+rVV10's own states, at 0, −1 and −2, without the trapped one, (0/−2) lies 1.93 eV above the valence-band top, the metastable (0/−1) lies 1.56 eV below the conduction-band bottom and the uncounted state at a charge of −1 misses being stable by 0.91 eV."]}, "run_times": {"this_property": ["Our DFT code, r²SCAN single point, 2 runs (12 atoms): 11 s (64 k-points) and 20 s (196 k-points) on 4 vCPUs (AMD EPYC).", "Our DFT code, r²SCAN single point with band energies, 5 runs (12 atoms): from 8 s (64 k-points, bands at 4 k-points) to 13 s (64 k-points, bands at 42 k-points) on 4 vCPUs (AMD EPYC), summing to 50 s.", "Our DFT code, HSE06 single point with band energies (12 atoms, 36 k-points, bands at 3 k-points): 40 s on 16 vCPUs (AMD EPYC).", "Our DFT code, r²SCAN DFPT Γ-point phonons, permittivity and Born charges with their ground state (12 atoms, 64 k-points, further k-points of its own for the field's response): 21 s on 16 vCPUs (AMD EPYC).", "pydefect, finite-size charge corrections, 14 runs: 2 to 7 s each on 4 vCPUs (AMD EPYC), summing to 45 s.", "Its runs, timed or not, include those on the perfect crystal, and any on an element, but not those behind its hull of competing phases."]}}